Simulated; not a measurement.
{"material": "amorphous SiO₂/largely crystalline HfO₂ with an oxide layer of Ge, at 10.9×10¹⁴ cations/cm²", "family": "thinner and thicker dipole layers between amorphous silica and largely crystalline hafnia", "design": {"dopant": "Ge", "codopant": null, "share": 50, "cations": 12}, "added_cations_1e14_per_cm2": {"Ge": 10.88}, "method": "Learned potentials made this structure. NEP89 quenched the two films, and PET-MAD relaxed them, and then, with every mass set to 25 u, melted the middle of the stack at 5000 K, held it at 3200 K for 4.5 ps, cooled it to 1400 K in 9 ps and then to 100 K, and relaxed it. r²SCAN at 500 eV (PAW, Γ point, dipole correction) then relaxed it for up to 12 steps, towards 0.12 eV/Å. Atoms tagged 0 stayed where the potentials put them, and those tagged 2 moved as one body. The undoped stacks' and crystalline oxides' values were calculated beforehand in the DFT code, with the same PAW files. A threshold shift is the vacuum step of a blank, which is the same stack with a layer of HfO₂, less this stack's. The blank's layer has as many cations as this one. What HSE06 adds to the blank is taken from a blank with eight. No cell was tested for whether bonds still join the silica to the hafnia.", "check_against_measurements": "At this dose the method failed its check. With La, Al and Y, mean shifts from the blank were 0.37 V off, where predicting no shift gives 0.29, though the three came out in the measured order. From the stack with no layer, which wasn't the check's zero, they were 0.20 V off. The measured values were interpolated or scaled from other doses, and the other elements and quantities are unchecked at this one. No measured shift was compared for Ge.", "limits": "There is no silicon channel, gate metal or fixed charge, and the layer was put at the interface by hand. The potentials have no explicit long-range electrostatics. PET-MAD's energies favour large dipoles more than r²SCAN's do, so it probably exaggerates differences between layers. The slab's free faces can set its gap. The melt's height is fixed by an assumed volume for each oxide, which the added thickness mostly repeats.", "note": "This is one small glass. Its step scatters from glass to glass by 0.6 to 1.2 V, depending on the layer, so only the mean of many is a prediction. A state's shares are as the DFT code divides it among the atoms, and another division would give other shares.", "zero_of_the_shifts": "The blank only adds HfO₂ to HfO₂, which should shift nothing, yet its vacuum step lies 0.41 ± 0.05 V from that of the stack with no layer, for an unknown cause. So the zero of these shifts is unsure by about that much, and those from the blank were mostly more negative than the measured ones. This layer's mean shift is negative from the blank and positive from the stack with no layer, so the calculation doesn't show which way it moves a threshold.", "threshold_shift_of_all_cells_V": {"mean": -0.323, "standard_error": 0.074, "cells": 127, "mean_from_the_stack_with_no_layer": 0.088}, "r2SCAN": {"vacuum_step_hafnia_less_silica_eV": -1.179, "slab_gap_eV": 3.635, "highest_filled_state_shares": {"O": 0.95, "Si": 0.0, "Hf": 0.05, "Ge": 0.0}, "lowest_empty_state_shares": {"O": 0.59, "Si": 0.03, "Hf": 0.04, "Ge": 0.34}, "threshold_shift_V": -0.649, "largest_force_left_eV_per_angstrom": 0.11, "dopants": {"Ge": {"effective_coordination_number": 4.07, "oxygen_bond_angstrom": 1.762, "share_of_its_oxygens_on_Si": 0.2, "share_of_its_oxygens_on_Hf": 0.49}}, "Si_O_Si_bridges": 44, "oxygens_on_one_Si": 8, "O_O_bonds": 0}, "structure_from_the_learned_potentials": {"cell_angstrom": [10.5, 10.5, 30.0], "elements": "O Si O O O O Si O O O Si O O O Si O O Si O Si O Si O O O Si O Si Si O Si Si O O O O Si O O O O O Si O O O O O Si Si Si Si O O O O O O O O Si O O Si Si Si O O Si O Si O O Hf O Hf Hf Hf Hf O Hf O Hf Hf O O Hf O Hf O Hf O Hf O O Hf O O O Hf O Hf O O O O O O O O O O Hf O O O O O O O O O O O Hf Hf Hf O Hf O O Hf O O O O Hf O Hf O Hf O O O O O O O O O O Ge Ge Ge Ge Ge O O O Ge O O O O Ge Ge O Ge O O O O Ge O Ge O O O Ge O", "tags": "010100001001101001000101011101000010001111011110110101011011111010010011112211221221121212112222111112212221122121222111122212211112121112222121111111111111111111111111111111111111", "positions_angstrom": [[2.121, 7.28, 5.004], [6.609, 8.3, 9.695], [10.264, 1.556, 7.739], [4.93, 1.544, 11.947], [2.691, 8.242, 7.493], [8.355, 8.876, 6.558], [4.831, 10.38, 5.887], [0.05, 10.174, 5.778], [6.971, 0.973, 13.325], [6.27, 8.581, 8.126], [0.687, 0.964, 6.515], [4.163, 9.629, 11.888], [1.518, 2.899, 9.636], [10.127, 7.461, 5.375], [2.906, 8.947, 12.673], [0.096, 8.623, 7.791], [5.405, 4.219, 6.154], [4.887, 4.987, 9.849], [1.073, 3.748, 7.344], [0.381, 2.865, 8.498], [3.674, 9.359, 5.309], [9.168, 3.459, 10.828], [3.021, 3.514, 5.481], [6.696, 9.716, 10.573], [0.8, 4.905, 5.02], [3.913, 2.151, 10.861], [9.614, 6.298, 16.162], [5.454, 1.54, 13.481], [0.868, 6.426, 5.588], [4.466, 3.444, 10.065], [1.425, 3.586, 5.768], [3.498, 0.993, 8.11], [4.831, 1.484, 5.413], [4.603, 10.494, 7.48], [5.422, 7.751, 10.712], [6.742, 6.724, 6.396], [9.913, 8.779, 6.328], [4.023, 2.496, 7.712], [3.504, 1.012, 9.736], [1.51, 5.132, 11.292], [9.598, 0.473, 12.806], [8.743, 4.968, 11.137], [6.857, 8.356, 6.64], [3.654, 5.929, 10.266], [2.288, 7.647, 11.91], [9.551, 3.426, 9.257], [6.213, 5.086, 10.731], [1.055, 6.288, 7.206], [2.253, 6.488, 10.792], [7.477, 5.966, 11.158], [1.317, 7.613, 8.096], [0.477, 0.332, 13.684], [0.813, 2.128, 5.365], [1.721, 10.075, 12.929], [2.126, 0.716, 7.258], [4.68, 0.597, 14.572], [2.685, 2.704, 11.814], [6.137, 9.443, 5.644], [8.169, 2.269, 11.31], [1.396, 7.195, 9.622], [5.668, 9.053, 11.716], [0.015, 3.12, 11.721], [7.175, 7.397, 15.501], [5.452, 5.758, 6.767], [8.363, 1.555, 12.77], [3.242, 7.932, 5.976], [4.287, 6.706, 6.16], [7.778, 7.197, 10.08], [4.372, 2.923, 6.169], [5.309, 5.519, 8.374], [1.474, 3.523, 11.147], [7.222, 6.294, 12.73], [6.004, 9.829, 19.357], [7.794, 5.848, 19.586], [2.577, 3.443, 22.975], [4.327, 4.858, 23.461], [4.378, 5.857, 19.434], [9.633, 3.259, 20.858], [4.327, 10.105, 23.474], [6.081, 5.97, 23.181], [6.105, 8.665, 20.94], [9.576, 3.44, 22.979], [0.827, 4.855, 23.461], [3.43, 7.232, 15.507], [0.127, 4.838, 13.924], [2.576, 0.718, 23.178], [9.412, 8.793, 20.772], [4.326, 8.731, 24.946], [0.925, 0.681, 19.558], [7.823, 3.482, 24.934], [4.304, 0.622, 19.57], [4.388, 2.051, 21.187], [9.578, 2.189, 24.563], [2.576, 8.692, 22.991], [4.323, 3.486, 24.932], [0.828, 10.103, 23.474], [8.074, 2.144, 20.389], [6.341, 7.028, 18.324], [0.782, 2.057, 21.146], [2.54, 8.462, 20.866], [5.927, 1.844, 19.277], [7.829, 4.855, 23.464], [0.826, 6.29, 24.992], [7.788, 9.889, 21.397], [4.327, 1.046, 24.991], [6.074, 3.445, 22.977], [6.074, 8.693, 22.991], [1.187, 4.626, 21.288], [7.689, 4.551, 21.326], [0.828, 1.045, 24.993], [0.83, 3.484, 24.932], [2.628, 1.762, 19.391], [2.577, 7.436, 24.57], [4.306, 4.645, 21.236], [7.832, 6.289, 24.995], [9.577, 0.712, 23.183], [6.079, 0.718, 23.181], [2.456, 6.643, 19.838], [4.56, 7.411, 20.661], [6.821, 4.444, 15.859], [0.793, 9.844, 21.278], [9.578, 5.968, 23.177], [9.575, 8.689, 22.99], [4.327, 6.291, 24.99], [6.127, 3.185, 20.786], [7.826, 10.103, 23.476], [6.077, 2.193, 24.562], [3.105, 4.201, 19.052], [2.703, 3.135, 20.87], [9.454, 10.332, 19.417], [0.644, 5.7, 18.248], [2.578, 2.194, 24.56], [3.617, 6.016, 17.351], [2.576, 5.97, 23.176], [4.968, 8.618, 16.366], [2.685, 9.503, 15.96], [7.552, 0.612, 18.801], [7.827, 1.044, 24.996], [9.578, 7.436, 24.57], [0.827, 8.731, 24.946], [6.079, 7.438, 24.572], [7.562, 9.602, 17.318], [7.822, 8.73, 24.948], [4.47, 5.709, 14.752], [9.093, 7.466, 18.846], [6.084, 4.686, 19.345], [4.272, 9.836, 21.342], [4.216, 3.405, 16.416], [2.53, 9.737, 19.374], [0.517, 7.459, 20.958], [4.406, 0.677, 17.501], [10.493, 4.01, 17.644], [5.201, 4.211, 15.2], [1.049, 9.903, 16.498], [10.432, 6.455, 14.595], [6.626, 8.2, 17.005], [9.658, 5.223, 20.179], [0.871, 1.882, 14.176], [8.626, 4.526, 17.991], [10.254, 3.215, 14.406], [0.113, 9.98, 15.025], [1.478, 3.894, 16.631], [0.831, 0.733, 17.507], [5.404, 3.1, 13.901], [3.026, 4.315, 17.298], [4.277, 10.295, 16.084], [9.386, 7.567, 13.716], [7.887, 3.454, 16.767], [3.67, 8.33, 13.933], [1.541, 6.93, 15.018], [9.63, 3.364, 16.121], [7.707, 7.384, 20.892], [0.825, 5.934, 20.147], [7.659, 1.836, 17.202], [7.578, 7.598, 13.821], [6.517, 8.82, 13.099], [0.029, 2.881, 18.95], [0.79, 8.413, 17.399], [10.196, 7.121, 17.567], [8.687, 2.757, 13.83]]}, "structure_after_r2SCAN": {"cell_angstrom": [10.5, 10.5, 30.0], "elements": "O Si O O O O Si O O O Si O O O Si O O Si O Si O Si O O O Si O Si Si O Si Si O O O O Si O O O O O Si O O O O O Si Si Si Si O O O O O O O O Si O O Si Si Si O O Si O Si O O Hf O Hf Hf Hf Hf O Hf O Hf Hf O O Hf O Hf O Hf O Hf O O Hf O O O Hf O Hf O O O O O O O O O O Hf O O O O O O O O O O O Hf Hf Hf O Hf O O Hf O O O O Hf O Hf O Hf O O O O O O O O O O Ge Ge Ge Ge Ge O O O Ge O O O O Ge Ge O Ge O O O O Ge O Ge O O O Ge O", "tags": "010100001001101001000101011101000010001111011110110101011011111010010011112211221221121212112222111112212221122121222111122212211112121112222121111111111111111111111111111111111111", "positions_angstrom": [[2.121, 7.28, 5.004], [6.584, 8.356, 9.7], [10.264, 1.556, 7.739], [4.945, 1.63, 11.928], [2.691, 8.242, 7.493], [8.355, 8.876, 6.558], [4.831, 10.38, 5.887], [0.05, 10.174, 5.778], [6.948, 1.143, 13.374], [6.27, 8.581, 8.126], [0.687, 0.964, 6.515], [4.086, 9.735, 11.804], [1.509, 2.904, 9.637], [10.127, 7.461, 5.375], [2.851, 9.064, 12.636], [0.096, 8.623, 7.791], [5.405, 4.219, 6.154], [4.871, 5.036, 9.856], [1.073, 3.748, 7.344], [0.381, 2.865, 8.498], [3.674, 9.359, 5.309], [9.155, 3.529, 10.806], [3.021, 3.514, 5.481], [6.64, 9.796, 10.528], [0.8, 4.905, 5.02], [3.903, 2.201, 10.846], [9.607, 6.482, 16.094], [5.427, 1.707, 13.473], [0.868, 6.426, 5.588], [4.45, 3.493, 10.052], [1.425, 3.586, 5.768], [3.498, 0.993, 8.11], [4.831, 1.484, 5.413], [4.603, 10.494, 7.48], [5.375, 7.828, 10.698], [6.742, 6.724, 6.396], [9.913, 8.779, 6.328], [4.023, 2.496, 7.712], [3.501, 1.044, 9.735], [1.508, 5.176, 11.263], [9.548, 0.608, 12.802], [8.712, 5.032, 11.12], [6.857, 8.356, 6.64], [3.643, 5.993, 10.248], [2.287, 7.701, 11.926], [9.557, 3.469, 9.24], [6.169, 5.166, 10.777], [1.055, 6.288, 7.206], [2.249, 6.545, 10.8], [7.45, 6.034, 11.187], [1.317, 7.613, 8.096], [0.429, 0.468, 13.666], [0.813, 2.128, 5.365], [1.645, 10.174, 12.89], [2.126, 0.716, 7.258], [4.627, 0.78, 14.54], [2.675, 2.745, 11.802], [6.137, 9.443, 5.644], [8.14, 2.357, 11.29], [1.391, 7.251, 9.633], [5.596, 9.155, 11.67], [-0.001, 3.196, 11.702], [7.178, 7.668, 15.475], [5.452, 5.758, 6.767], [8.329, 1.7, 12.776], [3.242, 7.932, 5.976], [4.287, 6.706, 6.16], [7.744, 7.261, 10.107], [4.372, 2.923, 6.169], [5.309, 5.519, 8.374], [1.467, 3.567, 11.132], [7.208, 6.397, 12.751], [5.909, 10.134, 19.288], [7.706, 6.171, 19.514], [2.481, 3.809, 22.919], [4.231, 5.223, 23.405], [4.292, 6.173, 19.391], [9.545, 3.599, 20.807], [4.231, 10.471, 23.418], [5.985, 6.335, 23.125], [6.014, 9.004, 20.893], [9.48, 3.806, 22.923], [0.731, 5.221, 23.405], [3.396, 7.442, 15.473], [0.142, 4.988, 13.895], [2.481, 1.083, 23.122], [9.317, 9.136, 20.722], [4.23, 9.097, 24.89], [0.836, 1.01, 19.501], [7.727, 3.848, 24.878], [4.217, 0.95, 19.518], [4.294, 2.392, 21.132], [9.482, 2.555, 24.507], [2.48, 9.057, 22.935], [4.228, 3.851, 24.876], [0.732, 10.469, 23.418], [7.984, 2.488, 20.35], [6.274, 7.303, 18.248], [0.69, 2.395, 21.101], [2.454, 8.795, 20.809], [5.847, 2.158, 19.236], [7.733, 5.221, 23.408], [0.731, 6.655, 24.936], [7.688, 10.246, 21.328], [4.232, 1.412, 24.935], [5.978, 3.811, 22.921], [5.979, 9.059, 22.935], [1.099, 4.97, 21.234], [7.599, 4.895, 21.272], [0.732, 1.411, 24.937], [0.734, 3.85, 24.876], [2.537, 2.08, 19.342], [2.481, 7.802, 24.514], [4.21, 4.992, 21.189], [7.737, 6.655, 24.938], [9.481, 1.078, 23.127], [5.983, 1.084, 23.124], [2.374, 6.969, 19.794], [4.48, 7.753, 20.58], [6.773, 4.685, 15.749], [0.71, 10.192, 21.222], [9.482, 6.333, 23.12], [9.479, 9.055, 22.934], [4.231, 6.656, 24.934], [6.044, 3.514, 20.738], [7.73, 10.469, 23.42], [5.982, 2.559, 24.506], [3.026, 4.503, 19.015], [2.605, 3.456, 20.829], [9.369, 10.653, 19.365], [0.579, 5.978, 18.2], [2.482, 2.56, 24.504], [3.55, 6.275, 17.296], [2.48, 6.336, 23.12], [4.912, 8.854, 16.333], [2.625, 9.747, 15.919], [7.457, 0.915, 18.762], [7.732, 1.41, 24.94], [9.483, 7.802, 24.514], [0.731, 9.097, 24.89], [5.983, 7.804, 24.516], [7.479, 9.911, 17.264], [7.726, 9.095, 24.892], [4.413, 5.917, 14.693], [9.0, 7.76, 18.726], [5.995, 4.998, 19.298], [4.182, 10.178, 21.282], [4.169, 3.656, 16.394], [2.44, 10.048, 19.311], [0.423, 7.81, 20.865], [4.327, 0.95, 17.45], [10.421, 4.303, 17.589], [5.14, 4.417, 15.14], [1.001, 10.139, 16.478], [10.423, 6.623, 14.528], [6.583, 8.483, 16.955], [9.569, 5.562, 20.127], [0.83, 2.018, 14.166], [8.546, 4.821, 17.931], [10.232, 3.376, 14.393], [0.054, 10.136, 15.011], [1.42, 4.161, 16.597], [0.755, 0.998, 17.446], [5.326, 3.276, 13.855], [2.97, 4.567, 17.262], [4.214, 10.52, 16.061], [9.359, 7.712, 13.635], [7.824, 3.735, 16.716], [3.657, 8.544, 13.911], [1.52, 7.126, 14.948], [9.571, 3.598, 16.083], [7.623, 7.738, 20.796], [0.738, 6.267, 20.085], [7.584, 2.129, 17.174], [7.554, 7.76, 13.782], [6.466, 8.945, 13.04], [-0.058, 3.177, 18.905], [0.763, 8.64, 17.364], [10.128, 7.378, 17.485], [8.674, 2.935, 13.786]]}, "run_times": ["melt and quench of 2 cells with the learned potential PET-MAD, 64 runs (180 atoms): 3,212 to 9,440 s each on 4 vCPUs (AMD EPYC, Intel Xeon).", "r²SCAN relaxation, 128 runs (180 atoms): 86 to 940 s each on 16 vCPUs (AMD EPYC, Intel Xeon).", "HSE06 single point, 4 runs (180 atoms): 495 to 1,134 s each on 16 vCPUs (AMD EPYC)."]}